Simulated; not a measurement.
{"formula": "LaSnSb3", "space_group": "Pbcm", "property": "orbital make-up of the electronic states", "method": {"name": "r²SCAN+rVV10, with Löwdin's projections of the states", "program": "our DFT code", "known_error": "In our tests on 61 crystals, our DFT code and VASP agreed within 0.05 eV on a centre and 1 point on a share nine times in ten, but another choice of orbitals often changes a share by 10 to 60% of itself, and typically moves a centre by 0.1 eV, or by 0.3 for an early metal's d and 0.7 for a metal's p."}, "notes": ["Our DFT code projects the states on free atoms' orbitals, made orthogonal by Löwdin's method, and our own script averages over energy, so counts and shares are approximate.", "A shell's centre is the mean energy of the middle 80% of its filled states, over all its element's atoms, and its marks are the means around their 10% and 90% points. Its count includes its share of the bonds, so a formally empty shell has one too.", "Energies are from the Fermi level, and states are counted down to −12 eV, or −17 for La 5d, Sn 5s, Sn 5p, Sb 5s and Sb 5p. A shell may have gaps between its marks, so its centre is a mean and needn't be a level. Weight in a distant band can pull a mark far out, and the centre too.", "Densities of states are of both spins, and are converged to about 5%, except beside narrow peaks and in dips. Those at the Fermi level are averaged over about 0.1 eV, so beside a steep edge they take in its tail.", "The rest of the states lies in shells that aren't named, such as most elements' outer s, or in no orbital, as between the atoms. Most metals' empty p shells aren't projected on, so their neighbours' counts and shares take in part of that weight.", "The d shell of La is wide enough to take in part of the neighbours' states, so its weight in the filled states and at the Fermi level can be too high.", "The f shell of La is empty in the free atom, so its count is mixed in from other states, and its weight in the filled states and at the Fermi level depends much on the projection.", "These states are calculated without spin–orbit coupling, which would split Sb 5p and Sn 5p."], "values": {"filled_shells": {"La 5d": {"electrons_per_atom": 2.2, "centre_eV": -2.78, "lower_mark_eV": null, "upper_mark_eV": -0.7}, "La 4f": {"electrons_per_atom": 0.2, "centre_eV": -1.59, "lower_mark_eV": -5.1, "upper_mark_eV": -0.2}, "Sn 5s": {"electrons_per_atom": 1.8, "centre_eV": -6.48, "lower_mark_eV": -10.3, "upper_mark_eV": -1.5}, "Sn 5p": {"electrons_per_atom": 2.1, "centre_eV": null, "lower_mark_eV": null, "upper_mark_eV": -1.0}, "Sb 5s": {"electrons_per_atom": 1.7, "centre_eV": -9.18, "lower_mark_eV": -11.1, "upper_mark_eV": -4.9}, "Sb 5p": {"electrons_per_atom": 3.3, "centre_eV": -2.69, "lower_mark_eV": -6.2, "upper_mark_eV": -0.8}}, "states_at_the_fermi_level_per_eV_per_atom": 0.38, "mean_states_per_eV_per_atom_in_ranges_from_the_fermi_level": {"−1.5 to 0 eV": 0.49, "−0.3 to 0 eV": 0.4, "0 to 0.3 eV": 0.41, "0 to 1.5 eV": 0.58}, "shares_at_the_fermi_level_percent": {"Sb 5p": 54, "La 5d": 15, "Sn 5p": 13, "Sb 5s": 6, "La 4f": 5, "Sn 5s": 3, "the rest": 4}, "states_at_the_fermi_level_per_eV_per_atom_of_its_element": {"La 5d": 0.28, "La 4f": 0.09, "Sn 5s": 0.048, "Sn 5p": 0.25, "Sb 5s": 0.037, "Sb 5p": 0.35}}, "structure": {"cell": {"a": 14.724, "b": 6.203, "c": 6.428}, "sites": [["La", "4d", 0.1717, 0.0003, 0.25], ["Sn", "4c", 0.3902, 0.25, 0], ["Sb", "4c", 0.0002, 0.25, 0], ["Sb", "4d", 0.2381, 0.5031, 0.25], ["Sb", "4d", 0.4001, 0.8015, 0.25]], "relaxed_in": "r²SCAN+rVV10", "starting_structure": "a calculated one from the Alexandria database"}, "ground_state": {"method": "r²SCAN+rVV10", "program": "our DFT code", "energy_above_hull_meV_per_atom": 101, "magnetic_order": "none"}, "notes_on_the_results": {"notes": ["Part of Sn 5p lies far down, among the s bands, which pull its lower mark down to −9.8 eV, and can pull its centre too, which comes out at −3.88 eV, so neither is given as a value.", "Part of La 5d lies far down, among the s bands, which pull its lower mark down to −8.7 eV, so that isn't given as a value.", "Within 1.5 eV of the Fermi level the density of states, per eV and atom and averaged over about 0.1 eV, is highest (0.85) at the upper end of that range. Within 1.5 eV of the Fermi level it is lowest (0.30) at −0.45 eV."]}, "run_times": {"this_property": ["Our DFT code, r²SCAN+rVV10 single point with density of states (20 atoms, 108 k-points, 550-point k-mesh for the density of states): 1.9 min on 16 vCPUs (Intel Xeon)."]}}